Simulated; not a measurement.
{"formula": "NiRhSb6", "space_group": "C2/m", "property": "relaxed structure and formation energy", "method": {"name": "r²SCAN+rVV10", "program": "dft"}, "notes": ["A learned potential took the relaxation's first steps, and DFT finished it. No distortion of lower symmetry was looked for, except any that an order of spins or orbitals brings, so the crystal may be unstable against one.", "The values with spin–orbit coupling rest on a further run, with no atom moved. All the others leave it out.", "The hull is built from a list of measured and predicted phases of these elements, in the same method. Most of those were relaxed by a learned potential and then loosely by DFT, which in a few left the potential's cell as it was.", "In our tests the cohesive energies of 22 transition metals missed by 0.4 eV per atom on average, and a compound carries its elements' errors in proportion.", "The states at the Fermi level are averaged over about 0.1 eV.", "A label such as Sb1 counts that element's sites, in the structure's order.", "The formation energy is relative to ferromagnetic fcc Ni, fcc Rh and rhombohedral Sb.", "Our list of phases has no other structure of this formula, so none was compared."], "values": {"formation_energy_eV_per_atom": -0.269, "energy_above_hull_meV_per_atom": 27, "cohesive_energy_eV_per_atom": 3.71, "band_gap_eV": 0.0, "states_at_fermi_level_per_eV_per_atom": 0.36, "unenhanced_sommerfeld_coefficient_mJ_per_K2_per_mol_of_atoms": 0.86, "density_g_per_cm3": 7.57, "volume_Å3_per_atom": 24.47, "magnetic_order": "none", "formation_energy_with_spin_orbit_eV_per_atom": -0.264, "band_gap_with_spin_orbit_eV": 0.0, "states_at_fermi_level_with_spin_orbit_per_eV_per_atom": 0.37, "dimensions_of_bonding": 3, "is_polar": false, "nearest_neighbours_Å": {"Ni–Sb": 2.56, "Rh–Sb": 2.61}, "neighbours": {"Ni": "6 Sb (4 at 2.56 and 2 at 2.58 Å) [octahedron, angles 84 to 96°]", "Rh": "6 Sb (2 at 2.61 and 4 at 2.62 Å) [octahedron, angles 84 to 96°]", "Sb1": "2 Rh at 2.61 Å (124° apart) and 2 Sb at 2.87 and 2.97 Å", "Sb2": "2 Ni at 2.58 Å (127° apart) and 2 Sb at 2.87 and 2.97 Å", "Sb3": "1 Ni at 2.56 Å, 1 Rh at 2.62 Å and 2 Sb at 2.89 and 2.98 Å", "Sb4": "1 Ni at 2.56 Å, 1 Rh at 2.62 Å and 2 Sb at 2.88 and 2.98 Å"}, "lowest_mixture_of_other_formulas": [{"formula": "RhSb3", "space_group": "Im-3", "share_of_atoms": 0.5, "formation_energy_eV_per_atom": -0.436, "structure_is_from": "the Materials Project"}, {"formula": "NiSb2", "space_group": "Pnnm", "share_of_atoms": 0.375, "formation_energy_eV_per_atom": -0.207, "structure_is_from": "the Materials Project"}, {"formula": "Sb", "share_of_atoms": 0.125}], "energy_above_that_mixture_meV_per_atom": 27}, "structure": {"cell": {"a": 13.023, "b": 9.231, "c": 9.209, "beta": 134.99}, "sites": [["Ni", "4e", 0.25, 0.25, 0], ["Rh", "4f", 0.25, 0.25, 0.5], ["Sb", "4i", 0.1531, 0, 0.312], ["Sb", "4i", 0.1589, 0, 0.9951], ["Sb", "8j", 0.0038, 0.3383, 0.6604], ["Sb", "8j", 0.1617, 0.3438, 0.1581]], "relaxed_in": "r²SCAN+rVV10", "before_relaxation": {"source": "a calculated one from the Alexandria database", "space_group": "C2/m", "cell": {"a": 13.16, "b": 9.329, "c": 9.313, "beta": 134.93}, "sites": [["Ni", "4e", 0.25, 0.25, 0], ["Rh", "4f", 0.25, 0.25, 0.5], ["Sb", "4i", 0.1535, 0, 0.3122], ["Sb", "4i", 0.1604, 0, 0.9972], ["Sb", "8j", 0.0036, 0.3386, 0.6611], ["Sb", "8j", 0.1613, 0.3429, 0.1579]]}}, "notes_on_the_results": {"notes": ["The relaxed crystal is itself among the listed phases, one from Alexandria.", "No lower state came from starting with parallel or opposed spins."], "on_the_method": {"known_error": "On compounds with a large volume per atom in our tests, it missed measured formation enthalpies by 0.06 eV per atom and volumes by 1.7% on average. Its competing phases and elements may have used any of our builds. Put on one zero, their energies agreed within 0.13 meV per atom in nine of ten, but about one magnetic run in fifty ended in another state."}}, "run_times": {"relaxation_and_ground_state": ["The learned potential PET-OMat, first guess at the structure, which DFT may not use (16 atoms): 10 s on 4 vCPUs (AMD EPYC).", "r²SCAN+rVV10 single point, 5 runs (spin-polarised): from 8 s (16 atoms, 3×3×3 k-mesh) to 42 s (32 atoms, 48 k-points, light settings) on 16 vCPUs, summing to 2.1 min.", "r²SCAN+rVV10 single point, 3 runs: from 3 s (16 atoms, 256 k-points) to 4 s (32 atoms, 50 k-points, spin-polarised, light settings) on one H100 GPU, summing to 10 s.", "r²SCAN+rVV10 single point, 5 runs (16 atoms, light settings): from 30 s (105 k-points) to 55 s (105 k-points, spin-polarised) on 4 vCPUs (Intel Xeon), summing to 3.6 min.", "r²SCAN+rVV10 relaxation (16 atoms, 105 k-points, 6 steps): 15 s on 16 vCPUs (AMD EPYC).", "r²SCAN+rVV10 single point with band energies (16 atoms, 108 k-points, bands at 171 k-points): 7.0 min on 4 vCPUs (AMD EPYC 7R43).", "r²SCAN+rVV10 single point with density of states (16 atoms, 60 k-points, 480-point k-mesh for the density of states): 56 s on 4 vCPUs (Intel Xeon 6975P-C).", "r²SCAN+rVV10+SOC single point with density of states (16 atoms, 60 k-points, 480-point k-mesh for the density of states): 1.7 min on 16 vCPUs (Intel Xeon).", "Together these used 1.9 vCPU-hours and 10 s of an H100."]}}